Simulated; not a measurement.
{"formula": "KH3Se2O6", "space_group": "Pbcn", "property": "refractive index and optical absorption", "method": {"name": "r²SCAN+rVV10 by independent particles, moved to HSE06's gap, without excitons, local fields, phonons or spin–orbit coupling", "program": "dft", "known_error": "In our tests on 54 crystals with direct gaps over 1.2 eV, it missed the refractive index measured below the gap by 3% on average, while Abbe numbers were about a quarter too high, and absorption near the edge was often only half the measured."}, "notes": ["Local fields would lower the index and the absorption most for light polarised perpendicular to its layers. In our tests on four layered semiconductors, that index less the one within the layers was 0.2 to 0.6 too high, so a large birefringence may be half the real one, and a small one many times too small or of the wrong sign.", "The onsets share the error of HSE06's gap. In our tests on 19 crystals other than halides to which it gave over 6 eV, HSE06 missed the measured gap, mostly an edge of absorption, by 0.65 eV on average, and was usually too narrow.", "The remaining notes are on the crystal's structure and ground state.", "The gap in r²SCAN+rVV10 is typically 20 to 30% too narrow, by our tests."], "values": {"refractive_index_at_long_wavelengths": 1.72, "electronic_permittivity": 2.97, "refractive_index_at_589_nm": 1.75, "refractive_index_at_589_nm_by_polarisation": {"along a": 1.78, "along b": 1.7, "along c": 1.76}, "birefringence_at_long_wavelengths": 0.071, "birefringence_at_589_nm": 0.076, "abbe_number": 43, "onset_of_direct_absorption_at_1_per_μm_eV": 6.13, "onset_above_band_gap_eV": 0.05, "onset_of_direct_absorption_at_10_per_μm_eV": 6.3, "direct_absorption_at_589_nm_per_μm": 0, "efficiency_of_an_ideal_solar_cell_0.5_μm_thick_by_direct_absorption_percent": 0.0}, "structure": {"cell": {"a": 15.927, "b": 6.075, "c": 6.246}, "sites": [["K", "4c", 0, 0.1815, 0.25], ["H", "4c", 0, 0.62, 0.25], ["H", "8d", 0.1751, 0.0649, 0.5356], ["Se", "8d", 0.1505, 0.3208, 0.7971], ["O", "8d", 0.0638, 0.3894, 0.6443], ["O", "8d", 0.1124, 0.1091, 0.9359], ["O", "8d", 0.2103, 0.1889, 0.5973]], "relaxed_in": "r²SCAN+rVV10", "starting_structure": "a calculated one from the Materials Project"}, "ground_state": {"method": "r²SCAN+rVV10", "program": "dft", "energy_above_hull_meV_per_atom": 0, "magnetic_order": "none"}, "notes_on_the_results": {"notes": ["Every transition is moved up by 1.06 eV, which makes the least direct gap 6.08 eV, as in HSE06. That is also its band gap.", "The transition across r²SCAN+rVV10's least direct gap, at Γ, is forbidden or nearly so: its Kane energy 2|p|²/m is under 0.01 eV. The first transition at that point whose mean Kane energy is 1 eV or more lies 0.39 eV higher.", "Some polarisation reaches 1 per μm at 6.11 eV, and at 6.28 eV all of them do, a spread of 0.17 eV. By axis, it is first reached at 6.20 eV along a, 6.28 eV along b and 6.11 eV along c.", "Up to 13 eV, the mean ε₂, smoothed by 0.1 eV, has peaks of 3.2 at 7.0 eV, 3.8 at 7.9 eV and 2.8 at 9.8 eV."]}, "run_times": {"this_property": ["HSE06 single point with band energies (48 atoms, 12 k-points, bands at 6 k-points): 94 s on 16 vCPUs (AMD EPYC).", "r²SCAN+rVV10 single point with independent-particle optics, 2 runs (48 atoms, 32 k-points): 26 s (1 k-point for the optics, 86 empty bands) and 6.8 min (134 empty bands, k·p interpolation between the k-points) on 16 vCPUs.", "Together these used 2.4 vCPU-hours."]}}